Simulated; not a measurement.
{"conductor": "NiSi2 (fluorite)", "space_group": "Fm-3m (225)", "shape": "a free-standing (111) film with both faces ending in Si that, as cut, lies 0.78 Å above the next layer, of Ni", "atoms_in_the_bare_cut's_repeat": "Ni2Si4", "cover_on_the_upper_face": "O", "nominal_thickness_nm_at_r²SCAN's_lattice": 0.62, "series": ["The (111) films of NiSi2 (fluorite) with both faces ending in Si that, as cut, lies 0.78 Å above the next layer, of Ni, with O on the upper face", "Covers on the 0.62 nm (111) film of NiSi2 (fluorite) with both faces ending in Si that, as cut, lies 0.78 Å above the next layer, of Ni"], "about": "The ballistic conductance counts the channels that are open along the current, with the atoms at rest. It's the most that this perfect periodic structure could pass, with ideal contacts, and isn't a resistivity: a real line conducts far less once it's longer than a mean free path, and roughness can scatter its surface's states most.", "method": "Plane-wave PAW DFT in VASP, in r²SCAN, PBEsol and RPBE, at 450 eV, with the datasets O, Si and Ni, about 13 Å of vacuum and no dipole correction. The structure is r²SCAN's, and in PBEsol and RPBE it's scaled evenly to that method's own bulk volume, without being relaxed again. The self-consistent run, which gives the work function, has a Gaussian smearing of 0.06 eV, and k-points that span 60 Å or more. In its fixed potential we took the bands and their slopes at 1471 k-points in r²SCAN, on a mesh that is 4 times as fine near the Fermi level. Our own script then continued each level linearly across its cell of that mesh, found the chemical potential at 300 K, and averaged the number of open channels over the electrons' energies. The bulk's values are calculated likewise, along the same direction. The nominal thickness is that of a layer that holds the conductor's atoms at the bulk's mean volume for an atom. The adsorption energy is over the bare film and half of a molecule of O2, at 0 K and with no zero-point energy, so a negative one binds. 1 fΩ m² is 10⁻¹⁵ Ω m², and one quantum is 77.5 µS.", "structure_found_by": "It's a flat cut through the crystal. It keeps r²SCAN's bulk lattice along its plane, in the shortest repeat. PBEsol relaxed all its atoms, both as cut and from a shaken start with no symmetry. The shaken one ended no lower, to within 4 meV, so r²SCAN then relaxed the other. Longer repeats and other packings weren't searched, so it needn't be the lowest form, and a real film might reconstruct or break up. One O atom in each repeat was then set on the upper face at 6 places in turn, and the whole film was shaken and relaxed in PBEsol. Those ended up to 0.00 eV apart, and r²SCAN relaxed the lowest, in any symmetry that it nearly had and that cost it no energy. Other coverages, other orders and starts beneath the face weren't tried. The cover has one atom in each repeat of the bare film, or 8.0 per nm². It's perfectly ordered, so it changes the bands but scatters nothing. Its atoms lie 3.8 Å apart, in rows that are 3.3 Å apart and run at 60° to [10-1] and 30° to [1-21]. r²SCAN's relaxation has 0.1 eV of smearing, and k-points that span 40 Å or more. With those it also tried a start with parallel moments and one with mixed signs. No moment of 0.1 μB stayed that lowers the cell by 3 meV, so the final runs start with no spin. r²SCAN was also searched again with its final run's settings, from parallel and mixed moments, and the lowest settled state is taken if it's over 3 meV lower, in that method alone and with no further relaxation. The bare film, with which it's compared, is magnetic in r²SCAN.", "tests": "Our sums gave free electrons' exact conductance within 1% in one, two and three dimensions, but they can miscount at a node or a small gap, usually upwards, unless the mesh there is very fine. Several metals' bulk conductances are within about 1% of those that a second code, our DFT code, gave by another method, and CoSi's and CuAl2's within 3%. A finer mesh moved most tested bulks' by at most about 1%. In seven films, of Cu, Ru, Mo, NiAl, MoP, CoSi and NbAs, a cutoff of 600 eV, 5 Å more vacuum, denser k-points or a finer mesh for the bands moved r²SCAN's conductance by at most 1.1%, its excess energy by 0.4% and its work function by 0.03 eV (0.7%). ", "lab_check": "The conductance hasn't been checked against measurements. The work functions missed our check, on 24 clean faces of ten elements, in films of 1.5 nm or more, against Derry, Kern and Worth's recommended values (as arXiv:1902.07811 quotes them). On average r²SCAN's were 0.28 eV (5.9%) off, PBEsol's 0.20 eV (4.2%) and RPBE's 0.41 eV (8.7%), mostly too low, where our mark was 5%. Their changes between faces were 38 to 43% off, against a mark of 35%, though about 89% had the right sign.", "doubts": ["Some of these results are doubtful; see the notes after them."], "results": {"r²SCAN": {"ballistic_conductance_along": {"[10-1]": {"in_quanta_of_2e2_over_h_per_nm_of_width": 3.41, "per_area_of_the_cross_section_per_fOhm_m2": 0.426, "the_bulk's_per_fOhm_m2": 0.551, "over_the_bulk's": 0.772, "over_the_bare_film's": 0.766, "quanta_with_the_chemical_potential_shifted_by_eV": {"-0.2": 2.9, "-0.1": 3.09, "+0.1": 3.67, "+0.2": 4.63}, "conductivity_over_the_bulk's_if_all_states_had_one_lifetime": 0.749}, "[1-21]": {"in_quanta_of_2e2_over_h_per_nm_of_width": 3.08, "per_area_of_the_cross_section_per_fOhm_m2": 0.384, "the_bulk's_per_fOhm_m2": 0.572, "over_the_bulk's": 0.672, "over_the_bare_film's": 0.694, "quanta_with_the_chemical_potential_shifted_by_eV": {"-0.2": 2.39, "-0.1": 2.61, "+0.1": 3.58, "+0.2": 3.78}, "conductivity_over_the_bulk's_if_all_states_had_one_lifetime": 0.509}}, "density_of_states_at_the_chemical_potential_per_eV_and_atom_of_the_conductor": 0.265, "the_bulk's_density_of_states": 0.272, "mean_of_the_two_faces'_work_functions_eV": 5.45, "adsorption_energy_eV_per_atom": -2.44}, "PBEsol": {"lengths_scaled_by": 1.0016, "ballistic_conductance_along": {"[10-1]": {"in_quanta_of_2e2_over_h_per_nm_of_width": 3.67, "per_area_of_the_cross_section_per_fOhm_m2": 0.456, "the_bulk's_per_fOhm_m2": 0.584, "over_the_bulk's": 0.782, "over_the_bare_film's": 0.696, "quanta_with_the_chemical_potential_shifted_by_eV": {"-0.2": 3.01, "-0.1": 3.21, "+0.1": 4.22, "+0.2": 6.12}, "conductivity_over_the_bulk's_if_all_states_had_one_lifetime": 0.704}, "[1-21]": {"in_quanta_of_2e2_over_h_per_nm_of_width": 3.22, "per_area_of_the_cross_section_per_fOhm_m2": 0.401, "the_bulk's_per_fOhm_m2": 0.608, "over_the_bulk's": 0.658, "over_the_bare_film's": 0.604, "quanta_with_the_chemical_potential_shifted_by_eV": {"-0.2": 2.4, "-0.1": 2.64, "+0.1": 3.74, "+0.2": 4.21}, "conductivity_over_the_bulk's_if_all_states_had_one_lifetime": 0.466}}, "density_of_states_at_the_chemical_potential_per_eV_and_atom_of_the_conductor": 0.307, "the_bulk's_density_of_states": 0.29, "mean_of_the_two_faces'_work_functions_eV": 5.37, "adsorption_energy_eV_per_atom": -2.43}, "RPBE": {"lengths_scaled_by": 1.0172, "ballistic_conductance_along": {"[10-1]": {"in_quanta_of_2e2_over_h_per_nm_of_width": 3.78, "per_area_of_the_cross_section_per_fOhm_m2": 0.463, "the_bulk's_per_fOhm_m2": 0.595, "over_the_bulk's": 0.778, "over_the_bare_film's": 0.687, "quanta_with_the_chemical_potential_shifted_by_eV": {"-0.2": 3.0, "-0.1": 3.22, "+0.1": 4.86, "+0.2": 6.94}, "conductivity_over_the_bulk's_if_all_states_had_one_lifetime": 0.662}, "[1-21]": {"in_quanta_of_2e2_over_h_per_nm_of_width": 3.24, "per_area_of_the_cross_section_per_fOhm_m2": 0.397, "the_bulk's_per_fOhm_m2": 0.62, "over_the_bulk's": 0.639, "over_the_bare_film's": 0.584, "quanta_with_the_chemical_potential_shifted_by_eV": {"-0.2": 2.38, "-0.1": 2.64, "+0.1": 3.91, "+0.2": 4.24}, "conductivity_over_the_bulk's_if_all_states_had_one_lifetime": 0.437}}, "density_of_states_at_the_chemical_potential_per_eV_and_atom_of_the_conductor": 0.33, "the_bulk's_density_of_states": 0.3, "mean_of_the_two_faces'_work_functions_eV": 5.3, "adsorption_energy_eV_per_atom": -2.12}}, "agreement_on_the_conductance_per_area": {"[10-1]": {"range_across_methods_as_percent_of_their_mean": 8, "it_is": "below the bulk's in every method"}, "[1-21]": {"range_across_methods_as_percent_of_their_mean": 4, "it_is": "below the bulk's in every method"}}, "inside_the_film": {"about": "In r²SCAN. The shares of the conductance along [10-1] weigh each state by its projections on the atoms' spheres, which favour d orbitals.", "layers": 6, "spacings_of_the_top_layers_in_the_bulk_and_here_A": [[0.777, 0.76], [0.777, 0.806], [1.554, 1.543]], "the_cover": {"atoms_per_nm2": 8.0, "height_over_the_conductor's_highest_atom_A": 1.02, "bonds_within_1.25_times_its_shortest_A": {"Si": [1.59]}, "percent_of_the_conductance": 5.8}, "percent_of_the_conductance_by_layer_from_the_top": [["Si", 5.6], ["Ni", 24.5], ["Si", 6.5], ["Si", 5.1], ["Ni", 35.7], ["Si", 16.8]]}, "structure_in_r²SCAN": {"repeat_A": [[3.8064, 0.0, 0.0], [1.9032, 3.2965, 0.0]], "currents'_directions": {"[10-1]": [1.0, 0.0, 0.0], "[1-21]": [0.0, -1.0, 0.0]}, "atoms_A": [["Si", 0.209, 0.028, 7.469], ["Ni", 4.016, 2.232, 8.157], ["Si", 2.112, 1.13, 8.885], ["Si", 4.016, 2.178, 10.428], ["Ni", 2.112, 1.001, 11.234], ["Si", 0.209, -0.036, 11.994], ["O", 2.112, 2.032, 13.009]]}, "notes_on_the_results": {"doubts": ["Of the bare film. It has moments in r²SCAN, unlike the bulk in these runs. r²SCAN tends to overestimate a metal's moments, so they may be too large or spurious.", "Of the bare film. Only r²SCAN's values are of a state with spin, as the other methods' final runs have none, which is part of their spread.", "Of the bare film. ", "Of the bare film. In r²SCAN two starts ended in different states of the spins. "]}, "run_times": ["r²SCAN relaxation of a bulk crystal, in VASP, 2 runs (3 atoms): 15 to 37 s each on 16 vCPUs (Intel Xeon).", "r²SCAN bands of a bulk crystal, in VASP (3 atoms): 272 s on 32 vCPUs (AMD EPYC).", "PBEsol relaxation of a bulk crystal, in VASP, 2 runs (3 atoms): 10 to 131 s each on 16 vCPUs (AMD EPYC, Intel Xeon).", "PBEsol bands of a bulk crystal, in VASP (3 atoms): 109 s on 32 vCPUs (AMD EPYC).", "RPBE relaxation of a bulk crystal, in VASP, 2 runs (3 atoms): 12 to 18 s each on 16 vCPUs (AMD EPYC).", "RPBE bands of a bulk crystal, in VASP (3 atoms): 127 s on 32 vCPUs (AMD EPYC).", "PBEsol relaxation of a film, in VASP, 9 runs (6 to 7 atoms): 45 to 710 s each on 16 vCPUs (AMD EPYC, Intel Xeon).", "r²SCAN relaxation of a film, in VASP, 2 runs (6 to 7 atoms): 90 to 347 s each on 16 vCPUs (Intel Xeon).", "r²SCAN single point of a film, in VASP, 9 runs (6 to 7 atoms): 39 to 830 s each on 16 vCPUs (AMD EPYC, Intel Xeon).", "r²SCAN bands of a film, in VASP, 3 runs (6 to 7 atoms): 804 to 4,881 s each on 16 vCPUs (AMD EPYC).", "r²SCAN single point of a bulk crystal, in VASP (3 atoms): 130 s on 16 vCPUs (AMD EPYC).", "PBEsol bands of a film, in VASP, 2 runs (6 to 7 atoms): 396 to 1,423 s each on 16 vCPUs (AMD EPYC, Intel Xeon).", "PBEsol single point of a bulk crystal, in VASP (3 atoms): 58 s on 16 vCPUs (AMD EPYC).", "RPBE bands of a film, in VASP, 2 runs (6 to 7 atoms): 441 to 1,620 s each on 16 vCPUs (AMD EPYC).", "RPBE single point of a bulk crystal, in VASP (3 atoms): 33 s on 16 vCPUs (Intel Xeon).", "PBEsol relaxation of a film, in VASP, which ended unfinished (7 atoms): 522 s on 16 vCPUs (AMD EPYC).", "r²SCAN relaxation of a molecule, in VASP, 2 runs (2 atoms): 24 to 63 s each on 16 vCPUs (AMD EPYC).", "r²SCAN single point of a molecule, in VASP (2 atoms): 34 s on 16 vCPUs (AMD EPYC).", "PBEsol single point of a film, in VASP (6 atoms): 27 s on 16 vCPUs (AMD EPYC).", "PBEsol relaxation of a molecule, in VASP, 2 runs (2 atoms): 14 to 30 s each on 16 vCPUs (AMD EPYC).", "PBEsol single point of a molecule, in VASP (2 atoms): 14 s on 16 vCPUs (AMD EPYC).", "RPBE single point of a film, in VASP (6 atoms): 30 s on 16 vCPUs (AMD EPYC).", "RPBE relaxation of a molecule, in VASP, 2 runs (2 atoms): 17 to 28 s each on 16 vCPUs (AMD EPYC).", "RPBE single point of a molecule, in VASP (2 atoms): 13 s on 16 vCPUs (AMD EPYC)."]}